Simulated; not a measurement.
{"formula": "CuF2", "space_group": "P2_1/c", "property": "lattice thermal conductivity", "of": {"temperature_K": 300}, "method": {"name": "the phonons' Boltzmann equation with three-phonon, four-phonon and isotope scattering but none by spins, and wave-like tunnelling between branches, on forces from r²SCAN", "program": "The DFT code, phono3py 4.13 and FourPhonon 1.3, with our own scripts for the force constants", "known_error": "In our test of r²SCAN near 300 K on 44 crystals that are bonded in three dimensions, it lay typically 13% above single crystals' measured values and 50% above polycrystals', and one in ten was off by a factor of 2. None of those was a metal or a magnet, or held hydrogen."}, "notes": ["The conductivity is a mean over directions, for the perfect lattice as it is at 0 K, whether or not that survives to this temperature.", "The force constants were fitted to the forces in 118 randomly displaced supercells, with Born charges found by perturbation theory with PBEsol+U, on the crystal as relaxed in that, with a U of 7 eV on Cu.", "The forces are those of the antiferromagnetic state that was calculated, at 0 K. Heat that the spins carry is left out, and so is their scattering of phonons. That scattering would lower the lattice's part, above all where the spins are disordered. In our test at 300 K, MnF₂, MnO and MnTe, and NiO and Fe₂O₃ with a U, came out at 0.7 to 1.4 times their measured conductivities, but Cr₂O₃ at 3.4 times.", "The strongest bonds set the cubic forces' share, which says little of a loosely held atom.", "The carriers' medians are weighted by the heat that each mode carries, and that of the free path needn't be the product of the other two. These medians follow whichever modes still carry the heat, so more scattering can raise them.", "The carriers' speed along a direction is only its part that way, and the figures that name no direction are of the mean.", "Branches are counted from the lowest at each wavevector.", "The phonons' mesh has 2,057 wavevectors, and a listed mode's share of the heat is that of all its equivalent wavevectors together. The modes nearest Γ also stand for the longer waves that the mesh misses, so their shares, and those of the lowest frequencies, depend on the mesh.", "Tunnelling between branches is in the conductivity, and is left out of the shares of the heat and of the medians.", "The heat capacity and the diffusivity too are the vibrations' alone.", "Wavevectors q are in the reciprocal axes of the conventional cell.", "The remaining notes are on the crystal's structure and ground state.", "r²SCAN can choose the wrong magnetic order, or give one to a crystal that really has none."], "caution": "The crystal's structure or ground state is in some doubt; see the notes after the results.", "structure": {"cell": {"a": 3.331, "b": 4.528, "c": 5.304, "beta": 120.6}, "sites": [["Cu", "2a", 0, 0, 0], ["F", "4e", 0.2486, 0.2, 0.791]], "relaxed_in": "r²SCAN", "starting_structure": "a calculated one from the Open Quantum Materials Database"}, "values": {"conductivity_W_per_m_K": 6.4, "conductivity_by_axis_W_per_m_K": {"a": 5.1, "b": 5.9, "c": 10}, "principal_conductivities_W_per_m_K": [3.0, 5.9, 10], "isotopically_pure_conductivity_W_per_m_K": 6.4, "conductivity_in_100_nm_grains_W_per_m_K": 5.4, "conductivity_by_axis_within_one_100_nm_grain_W_per_m_K": {"a": 4.2, "b": 5.1, "c": 8.7}, "frequency_below_which_heat_is_carried_in_100_nm_grains_cm-1": {"50%": 92, "90%": 299}, "percent_of_heat_by_the_lowest_three_branches_in_100_nm_grains": 63, "lattice_thermal_diffusivity_mm2_per_s": 2.1, "isochoric_heat_capacity_MJ_per_m3_K": 3.07, "heat_carriers": {"median_free_path_nm": 10, "median_speed_km_per_s": 2.5, "median_lifetime_ps": 3.9, "percent_of_heat_capacity_that_carries_half_the_heat": 4.2}, "heat_carriers_along_the_best_direction": {"median_speed_km_per_s": 2.2, "median_lifetime_ps": 3.6, "percent_of_heat_capacity_that_carries_half_the_heat": 3.0}, "heat_carriers_along_the_worst_direction": {"median_speed_km_per_s": 1.5, "median_lifetime_ps": 5.1, "percent_of_heat_capacity_that_carries_half_the_heat": 1.2}, "frequency_below_which_heat_is_carried_cm-1": {"50%": 83, "90%": 271}, "percent_of_heat_by_frequency_cm-1": {"0 to 50": 25, "50 to 100": 37, "100 to 150": 16, "150 to 200": 8, "200 to 250": 3, "250 to 300": 2, "300 to 350": 3, "350 to 400": 1, "over 400": 4}, "percent_of_heat_by_branch": {"1": 31, "2": 25, "3": 12, "4": 6, "5": 5, "6": 3, "7 to 18": 17}, "modes_that_carry_the_most_heat": [{"branch": 3, "at": "q = (0, 0, 1/11)", "equivalent_wavevectors": 2, "frequency_cm-1": 35, "speed_km_per_s": 5.5, "lifetime_ps": 25, "percent_of_heat": 1.3}, {"branch": 1, "at": "q = (1/17, 0, 0)", "equivalent_wavevectors": 2, "frequency_cm-1": 14, "speed_km_per_s": 2.0, "lifetime_ps": 180, "percent_of_heat": 1.2}, {"branch": 2, "at": "q = (1/17, 0, −1/11)", "equivalent_wavevectors": 2, "frequency_cm-1": 21, "speed_km_per_s": 3.5, "lifetime_ps": 48, "percent_of_heat": 1.0}, {"branch": 1, "at": "q = (1/17, 1/11, −1/11)", "equivalent_wavevectors": 4, "frequency_cm-1": 22, "speed_km_per_s": 2.6, "lifetime_ps": 44, "percent_of_heat": 0.9}, {"branch": 3, "at": "q = (1/17, 0, −1/11)", "equivalent_wavevectors": 2, "frequency_cm-1": 37, "speed_km_per_s": 5.7, "lifetime_ps": 17, "percent_of_heat": 0.9}, {"branch": 3, "at": "q = (0, 1/11, 0)", "equivalent_wavevectors": 2, "frequency_cm-1": 31, "speed_km_per_s": 4.5, "lifetime_ps": 22, "percent_of_heat": 0.9}, {"branch": 3, "at": "q = (1/17, 1/11, −1/11)", "equivalent_wavevectors": 4, "frequency_cm-1": 52, "speed_km_per_s": 5.5, "lifetime_ps": 8.9, "percent_of_heat": 0.8}, {"branch": 2, "at": "q = (1/17, 1/11, 0)", "equivalent_wavevectors": 4, "frequency_cm-1": 29, "speed_km_per_s": 3.4, "lifetime_ps": 21, "percent_of_heat": 0.8}], "heat_capacity_weighted_anharmonic_linewidth_percent_of_frequency": 3.0, "cubic_forces_at_classical_thermal_displacements_percent_of_harmonic": 21, "four_phonon_percent_of_heat_carrying_phonons_scattering": 13, "tunnelling_percent_of_conductivity": 5}, "ground_state": {"method": "r²SCAN", "program": "dft", "energy_above_hull_meV_per_atom": 0, "magnetic_order": "antiferromagnetic"}, "notes_on_the_results": {"notes": ["The direction of the lowest principal value lies 1° from the normal to b and c.", "The conductivity would be 16% higher without four-phonon scattering, and 2% lower in the relaxation-time approximation.", "Our own correction for the longest sound waves, which phono3py's mesh samples poorly, gives 6% of the conductivity.", "The grains' walls are taken to scatter every phonon. The conductivity in grains includes 0.32 W/(m K) of tunnelling, which was calculated again with the walls' scattering added to the modes' widths. The values by axis within one grain include tunnelling.", "Tunnelling isn't calculated again for the mean values without four-phonon scattering and with one isotope of each element, but is held at 0.32 W/(m K).", "By the fitted force constants, the lowest optical mode at Γ is 67 cm⁻¹, with 100% of its kinetic energy on F; and the lowest mode of the waves that double the cell, at q = (1/2, 0, 0), is 72 cm⁻¹, moving the atoms mostly along c, with 65% of its kinetic energy on Cu and 35% on F. A mode can be low because its atoms are heavy, so these shares needn't show which atom is held most loosely.", "A separate calculation of its harmonic spectrum, by frozen waves, found no imaginary mode at its own wavevectors.", "The remaining notes are on the crystal's structure and ground state.", "The crystal's relaxation began in space group P4_2/mnm with 6 atoms in the primitive cell, and didn't keep that symmetry.", "Only estimates put some other structures of this formula higher, so one may still be lower. They rest partly on a stored DFT result in the DFT code's r²SCAN, and partly on a structure that a learned potential relaxed, and DFT didn't.", "Without a U, the gap in r²SCAN of a compound with moments on an open d shell can be several times too narrow."]}, "run_times": {"this_property": ["Drawing of randomly displaced supercells: 2 s on 4 vCPUs (AMD EPYC).", "r²SCAN single point, 122 runs (spin-polarised): from 10 s (36 atoms, 16 k-points) to 42 s (60 atoms, 3×3×3 k-mesh) on 16 vCPUs (AMD EPYC), summing to 42 min.", "PBEsol+U single point, 5 runs (12 atoms, spin-polarised): from 5 s (36 k-points, light settings) to 21 s (294 k-points) on 4 vCPUs (AMD EPYC), summing to 53 s.", "PBEsol+U search for the lowest filling of the orbitals, 2 runs (12 atoms, 24 k-points, spin-polarised, light settings): 6 to 13 s each on 4 vCPUs (AMD EPYC).", "PBEsol+U relaxation (12 atoms, 72 k-points, spin-polarised, 7 steps): 11 s on 16 vCPUs (AMD EPYC).", "PBEsol+U single point with band energies, 2 runs (12 atoms, 294 k-points, spin-polarised): 10 s (bands at 34 k-points) and 17 s (bands at 153 k-points) on 16 vCPUs (AMD EPYC).", "PBEsol+U DFPT permittivity and Born charges with their ground state (12 atoms, 72 k-points, further k-points of its own for the field's response, spin-polarised): 16 s on 16 vCPUs (AMD EPYC).", "phono3py and FourPhonon, phonon Boltzmann transport with three-phonon scattering and randomly sampled four-phonon processes, after a fit of force constants to given forces (6 atoms, 2,057 three-phonon q-points): 4.6 min on 16 vCPUs (Intel Xeon).", "Together these used 13 vCPU-hours."]}}